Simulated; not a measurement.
{"formula": "Y2SnTe", "space_group": "P4/mmm", "property": "orbital make-up of the electronic states", "method": {"name": "r²SCAN+rVV10, with Löwdin's projections of the states", "program": "our DFT code", "known_error": "In our tests on 61 crystals, our DFT code and VASP agreed within 0.05 eV on a centre and 1 point on a share nine times in ten, but another choice of orbitals often changes a share by 10 to 60% of itself, and typically moves a centre by 0.1 eV, or by 0.3 for an early metal's d and 0.7 for a metal's p."}, "notes": ["Our DFT code projects the states on free atoms' orbitals, made orthogonal by Löwdin's method, and our own script averages over energy, so counts and shares are approximate.", "A shell's centre is the mean energy of the middle 80% of its filled states, over all its element's atoms, and its marks are the means around their 10% and 90% points. Its count includes its share of the bonds, so a formally empty shell has one too.", "Energies are from the Fermi level, and states are counted down to −17 eV. A shell may have gaps between its marks, so its centre is a mean and needn't be a level. Weight in a distant band can pull a mark far out, and the centre too.", "Densities of states are of both spins, and are converged to about 5%, except beside narrow peaks and in dips. Those at the Fermi level are averaged over about 0.1 eV, so beside a steep edge they take in its tail.", "The rest of the states lies in shells that aren't named, such as most elements' outer s, or in no orbital, as between the atoms. Most metals' empty p shells aren't projected on, so their neighbours' counts and shares take in part of that weight.", "The d shell of Y is wide enough to take in part of the neighbours' states, so its weight in the filled states and at the Fermi level can be too high.", "These states are calculated without spin–orbit coupling, which would split Sn 5p and Te 5p."], "structure": {"cell": {"a": 4.374, "c": 6.158}, "sites": [["Y", "1a", 0, 0, 0], ["Y", "1d", 0.5, 0.5, 0.5], ["Sn", "1b", 0, 0, 0.5], ["Te", "1c", 0.5, 0.5, 0]], "relaxed_in": "r²SCAN+rVV10", "starting_structure": "a calculated one, made by putting other elements into a structure from the Materials Project or the Crystallography Open Database and relaxing it with the learned potential PET-OMat"}, "values": {"filled_shells": {"Y 4d": {"electrons_per_atom": 2.0, "centre_eV": -2.52, "lower_mark_eV": null, "upper_mark_eV": -0.6}, "Sn 5s": {"electrons_per_atom": 1.4, "centre_eV": -7.11, "lower_mark_eV": -7.6, "upper_mark_eV": -5.6}, "Sn 5p": {"electrons_per_atom": 3.2, "centre_eV": -1.47, "lower_mark_eV": -3.2, "upper_mark_eV": -0.6}, "Te 5s": {"electrons_per_atom": 1.6, "centre_eV": -12.37, "lower_mark_eV": -12.6, "upper_mark_eV": -12.0}, "Te 5p": {"electrons_per_atom": 4.5, "centre_eV": -4.06, "lower_mark_eV": -4.9, "upper_mark_eV": -2.8}}, "states_at_the_fermi_level_per_eV_per_atom": 0.24, "mean_states_per_eV_per_atom_in_ranges_from_the_fermi_level": {"−1.5 to 0 eV": 0.56, "−0.3 to 0 eV": 0.22, "0 to 0.3 eV": 0.24, "0 to 1.5 eV": 0.4}, "shares_at_the_fermi_level_percent": {"Y 4d": 61, "Sn 5p": 31, "Te 5p": 4, "the rest": 4}, "states_at_the_fermi_level_per_eV_per_atom_of_its_element": {"Y 4d": 0.3, "Sn 5s": 0.004, "Sn 5p": 0.3, "Te 5s": 0.001, "Te 5p": 0.036}}, "ground_state": {"method": "r²SCAN+rVV10", "program": "our DFT code", "energy_above_hull_meV_per_atom": 19, "magnetic_order": "none"}, "notes_on_the_results": {"notes": ["Part of Y 4d lies far down, among the s bands, which pull its lower mark down to −7.3 eV, so that isn't given as a value.", "Within 1.5 eV of the Fermi level the density of states, per eV and atom and averaged over about 0.1 eV, is highest (0.86) at the lower end of that range. Within 1.5 eV of the Fermi level it is lowest (0.21) at −0.10 eV.", "The remaining notes are on the crystal's structure and ground state.", "The crystal lies 19 meV per atom above another structure of this formula, one from Alexandria in space group I4_1/amd."]}, "run_times": {"this_property": ["Our DFT code, r²SCAN+rVV10 single point with density of states (4 atoms, 384 k-points, 2,475-point k-mesh for the density of states): 37 s on 4 vCPUs (Intel Xeon)."]}}